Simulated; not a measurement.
{"formula": "Cs2TcICl5", "space_group": "I4mm", "property": "magnetic ground state among collinear orders", "method": {"name": "r²SCAN+rVV10", "program": "dft", "known_error": "On insulators without a U in our tests, it told rightly whether a magnet has a net moment or is an antiferromagnet in 124 of 135, missed measured ordered moments by 0.4 μB on average, and gave an order to 9 of 22 that really have none. Its competing phases and elements may have used any of our builds. Put on one zero, their energies agreed within 0.13 meV per atom in nine of ten, but about one magnetic run in fifty ended in another state."}, "notes": ["The moments are spins alone, and a site's is that within a sphere whose radius is about 0.4 of its atom's shortest bond. That holds only a third to three quarters of a 4d or 5d ion's spin.", "A label such as Cl1 counts that element's sites, in the structure's order.", "The values with spin–orbit coupling rest on a further run, with no atom moved and the spins started along c. All the others leave it out.", "Without a U, the gap in r²SCAN+rVV10 of a compound with moments on an open d shell can be several times too narrow.", "With spin–orbit coupling a gap in r²SCAN+rVV10 is usually too narrow, so it needn't be nearer the real one than the gap without."], "caution": "Some of these results are doubtful; see the notes after them.", "values": {"magnetic_order": "antiferromagnetic", "kind_of_order_is_decided_in_this_method": true, "net_moment_μB_per_formula_unit": 0.0, "site_moments_μB": {"Tc": [2.08, -2.08], "Cl1": [0.05, -0.05], "Cl2": [0.04, -0.04]}, "with_spin_orbit": {"sizes_of_spin_moments_μB": {"Tc": 2.07}}, "without_it_on_the_same_k_points": {"sizes_of_spin_moments_μB": {"Tc": 2.08}}, "list_of_orders": [{"order": "the ground state's order (spins opposed in all of the Tc–Tc pairs at 7.30 Å)", "energy_meV_per_magnetic_atom": -8.7}, {"order": "spins opposed in half of the Tc–Tc pairs at 7.30 Å", "energy_meV_per_magnetic_atom": -5.4}, {"order": "parallel spins", "energy_meV_per_magnetic_atom": 0}, {"order": "no moments", "energy_meV_per_magnetic_atom": 1611}]}, "structure": {"cell": {"a": 7.563, "c": 9.93}, "sites": [["Cs", "4b", 0, 0.5, 0], ["Tc", "2a", 0, 0, 0.2494], ["I", "2a", 0, 0, 0.9758], ["Cl", "2a", 0, 0, 0.4894], ["Cl", "8c", 0.2216, 0.2216, 0.2481]], "relaxed_in": "r²SCAN+rVV10", "starting_structure": "a calculated one from the Alexandria database"}, "ground_state": {"method": "r²SCAN+rVV10", "program": "dft", "energy_above_hull_meV_per_atom": 18}, "notes_on_the_results": {"notes": ["By their coarse meshes of k-points, the list's energies can be several meV off.", "Spins are opposed in all of the Tc–Tc pairs at 7.30 Å and in none at 7.56 Å. The spins form alternating (001) layers, 5.0 Å apart. With its spins parallel, the net moment is 3.00 μB per formula unit, which counts the spin outside the spheres too.", "This is the lowest state found from four collinear starts. The list's distances and energies, per Tc, are from rougher runs with fewer k-points, on the structure relaxed from parallel spins. With the full k-points, and relaxed only where that promised a gain, this state lies 8.7 meV per Tc below parallel spins. Relaxing this order promised next to no gain, so its structure is the one to which the parallel start relaxed. In the list, the state at +1611 is a metal."]}}